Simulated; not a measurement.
{"formula": "Cs2MgI2Br2", "space_group": "I4/mmm", "property": "refractive index and optical absorption", "method": {"name": "r²SCAN with spin–orbit coupling, by independent particles, with the shift that would give HSE06's gap without the coupling, and without excitons, local fields or phonons", "program": "dft", "known_error": "In our tests it missed 15 measured gaps of compounds of Tl, Pb or Bi by 0.4 eV on average, mostly too low, and eight refractive indices were 4% too high."}, "notes": ["Each transition is smeared by 0.1 eV, which limits how well an onset is placed.", "The onsets share the error of HSE06's gap. In our tests on 150 semiconductors to which it gave 1 to 4 eV, HSE06 missed the measured gap by 0.3 eV on average, and was up to about 1 eV too narrow in ionic ones.", "The remaining notes are on the crystal's structure and ground state.", "The gap of a halide in r²SCAN+rVV10 is typically 25 to 35% too narrow, by our tests.", "With spin–orbit coupling a gap in r²SCAN+rVV10 is usually too narrow, so it needn't be nearer the real one than the gap without."], "structure": {"cell": {"a": 5.797, "c": 17.522}, "sites": [["Cs", "4e", 0, 0, 0.3534], ["Mg", "2a", 0, 0, 0], ["I", "4c", 0, 0.5, 0], ["Br", "4e", 0, 0, 0.1515]], "relaxed_in": "r²SCAN+rVV10", "starting_structure": "a calculated one from the Alexandria database"}, "values": {"refractive_index_at_long_wavelengths": 1.79, "electronic_permittivity": 3.19, "refractive_index_at_589_nm": 1.83, "refractive_index_at_589_nm_by_polarisation": {"across c": 1.84, "along c": 1.81}, "birefringence_at_long_wavelengths": 0.02, "birefringence_at_589_nm": 0.027, "abbe_number": 26, "onset_of_direct_absorption_at_1_per_μm_eV": 4.13, "onset_above_band_gap_eV": 0.3, "onset_of_direct_absorption_at_10_per_μm_eV": 5.38, "direct_absorption_at_589_nm_per_μm": 0, "efficiency_of_an_ideal_solar_cell_0.5_μm_thick_by_direct_absorption_percent": 0.0}, "ground_state": {"method": "r²SCAN+rVV10", "program": "dft", "energy_above_hull_meV_per_atom": 84, "magnetic_order": "none"}, "notes_on_the_results": {"notes": ["Every transition is moved up by 0.33 eV, which without the coupling would make the least direct gap 4.42 eV, as in HSE06. The coupling narrows r²SCAN's least direct gap by 0.30 eV, to 3.79 eV, which the shift makes 4.12 eV. It narrows r²SCAN's band gap by 0.14 eV, and the same change turns the 3.97 eV in HSE06 into 3.83 eV.", "Some polarisation reaches 1 per μm at 4.12 eV, and at 4.36 eV all of them do, a spread of 0.24 eV. By axis, it is first reached at 4.12 eV across c and 4.36 eV along c.", "Up to 11 eV, the mean ε₂, smoothed by 0.1 eV, has a peak of 5.3 at 7.5 eV.", "Without the coupling, by the same functional and shift, absorption would reach 1 per μm at 4.42 eV, which is 0.45 eV above its band gap of 3.97 eV; the spread between polarisations would be 0.24 eV; the index at 589 nm would be 1.82; the Abbe number would be 26.8; a film's efficiency would be 0.0%."]}, "run_times": {"this_property": ["r²SCAN single point, 2 runs (7 atoms): 12 s (147 k-points) and 15 s (32 k-points) on 4 vCPUs (Intel Xeon).", "r²SCAN single point with band energies, 2 runs (7 atoms, 32 k-points): 12 s (bands at 25 k-points) and 15 s (bands at 40 k-points) on 4 vCPUs (Intel Xeon).", "HSE06 single point with band energies (7 atoms, 32 k-points, bands at 2 k-points): 14 s on 16 vCPUs (Intel Xeon).", "r²SCAN+SOC single point with band energies (7 atoms, 32 k-points, with a search for the band edges over many further k-points): 16 s on 16 vCPUs (Intel Xeon).", "r²SCAN+SOC single point with independent-particle optics (7 atoms, 72 k-points, 4,608-point k-mesh for the optics, 176 bands): 5.1 min on 16 vCPUs (Intel Xeon).", "r²SCAN single point with independent-particle optics (7 atoms, 72 k-points, 4,608-point k-mesh for the optics, 88 bands): 41 s on 16 vCPUs (Intel Xeon).", "r²SCAN single point with independent-particle optics (7 atoms, 75 k-points, 88 bands, k·p interpolation between the k-points): 35 s on 4 vCPUs (Intel Xeon).", "Together these used 1.8 vCPU-hours."]}}